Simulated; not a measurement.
{"formula": "Tl2DyScS4", "space_group": "P2/m", "property": "band gap", "method": {"name": "HSE06, without phonons or spin–orbit coupling, but for the values that name the coupling", "program": "our DFT code", "known_error": "In our tests on six semiconductors with 4f electrons in the core, HSE06's gap was narrower than the measured one, mostly an edge of absorption, by 0.35 eV on average and by up to 0.6."}, "notes": ["Real 4f levels can lie within the gap, and absorb light below it.", "Coordinates of k are in the reciprocal axes of the conventional cell.", "The remaining notes are on the crystal's structure and ground state.", "Dy is calculated as trivalent, with its 4f electrons held in the core, so their moment and levels are left out. Its PAW file is pslibrary's, regenerated with an added f projector that was set by agreement with VASP.", "The ground state's values with spin–orbit coupling are our DFT code's without it, plus the changes that VASP finds in r²SCAN, since our DFT code can't add it with our PAW files that hold 4f electrons in the core."], "caution": "The crystal's structure or ground state is in some doubt; see the notes after the results.", "structure": {"cell": {"a": 6.762, "b": 3.906, "c": 7.818, "beta": 106.73}, "sites": [["Tl", "1a", 0, 0, 0], ["Tl", "1e", 0.5, 0.5, 0], ["Dy", "1f", 0, 0.5, 0.5], ["Sc", "1g", 0.5, 0, 0.5], ["S", "2m", 0.2436, 0, 0.6958], ["S", "2n", 0.2807, 0.5, 0.3091]], "relaxed_in": "r²SCAN", "starting_structure": "a calculated one from the Alexandria database"}, "values": {"band_gap_eV": 1.49, "gap_type": "indirect", "valence_top_at": "zone-boundary point k = (0, 0, 0.5)", "conduction_bottom_at": "zone-boundary point k = (0.5, 0.5, −0.5)", "least_direct_gap_eV": 2.04, "least_direct_gap_at": "zone-boundary point k = (0, 0, 0.5)", "band_gap_with_spin_orbit_eV": 1.38, "least_direct_gap_with_spin_orbit_eV": 1.99}, "ground_state": {"method": "r²SCAN", "program": "our DFT code", "energy_above_hull_meV_per_atom": 12, "band_gap_eV": 1.23, "band_gap_with_spin_orbit_eV": 1.12, "magnetic_order_without_4f_moments": "none"}, "notes_on_the_results": {"notes": ["The gap with spin–orbit coupling is HSE06's, less the 0.11 eV that the coupling takes from the gap in VASP's r²SCAN on this structure. That is only an estimate, and may be too wide, since VASP's band edges weren't searched for. The least direct gap with it is estimated in the same way. The coupling can't be added in our DFT code, since our PAW files with 4f electrons in the core are only scalar-relativistic.", "The remaining notes are on the crystal's structure and ground state.", "The ground state's band edges weren't searched for again with spin–orbit coupling, so its gap with that may be too wide."]}, "run_times": {"this_property": ["Our DFT code, HSE06 single point with band energies (8 atoms, 72 k-points, bands at 2 k-points): 99 s on 16 vCPUs (Intel Xeon)."]}}